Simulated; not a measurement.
{"formula": "Rb2LiSbCl6", "space_group": "Fm-3m", "property": "electric field gradients and quadrupole couplings", "method": {"name": "r²SCAN+rVV10", "program": "dft", "known_error": "In our tests on 74 crystals, 83 quadrupole couplings of various elements lay typically 10% from the measured ones, and within 25% four times in five, though small ones can be far off."}, "notes": ["The gradients are for atoms at rest. Vzz is the tensor's principal value of largest size. A coupling is the size of eQVzz/h, for the isotope's tabulated quadrupole moment Q (Stone, IAEA, INDC(NDS)-0833, 2021).", "Spin–orbit coupling is left out, which can move the gradients at and beside Sb. In our tests it moved some heavy elements' by next to nothing, and Bi's in Bi₂Se₃ by over half.", "The remaining notes are on the crystal's structure and ground state.", "The gap of a halide in r²SCAN+rVV10 is typically 25 to 35% too narrow, by our tests.", "With spin–orbit coupling a gap in r²SCAN+rVV10 is usually too narrow, so it needn't be nearer the real one than the gap without."], "structure": {"cell": {"a": 10.284}, "sites": [["Rb", "8c", 0.25, 0.25, 0.25], ["Li", "4a", 0, 0, 0], ["Sb", "4b", 0.5, 0.5, 0.5], ["Cl", "24e", 0.2444, 0, 0]], "relaxed_in": "r²SCAN+rVV10", "starting_structure": "a calculated one from the Materials Project"}, "values": {"sites": {"Rb": {"Vzz_1e21_V_per_m2": 0.0}, "Li": {"Vzz_1e21_V_per_m2": 0.0}, "Sb": {"Vzz_1e21_V_per_m2": 0.0}, "Cl": {"Vzz_1e21_V_per_m2": 10.4, "asymmetry": 0.0, "Vzz_axis": "along ⟨100⟩ (along its bonds to Li and Sb)", "isotope": "35Cl", "quadrupole_coupling_size_MHz": 20.6, "highest_NQR_line_MHz": 10.3}}}, "ground_state": {"method": "r²SCAN+rVV10", "program": "dft", "energy_above_hull_meV_per_atom": 17, "magnetic_order": "none"}, "notes_on_the_results": {"notes": ["Among the atoms of Cl, Vzz lies along 3 different directions.", "By Löwdin's projections, Cl's p orbital along the axis of Vzz holds 1.72 electrons, and the two across it 1.94 each on average. These counts move charge from anions to cations, so they compare only between sites with like neighbours, and to about 0.03 electron. In our tests such counts followed large changes of a gradient, but not always those of about 10%."]}, "run_times": {"this_property": ["r²SCAN+rVV10 single point with electric field gradients (10 atoms, 5×5×5 k-mesh): 9 s on 4 vCPUs (AMD EPYC).", "r²SCAN+rVV10 single point (10 atoms, 5×5×5 k-mesh): 11 s on 4 vCPUs (AMD EPYC).", "Together these used 80 vCPU-seconds."]}}